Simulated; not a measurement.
{"formula": "Ga2S3", "space_group": "P6_1", "property": "vacancy", "of": {"defect": "Ga vacancy", "charge": 0}, "method": {"name": "r²SCAN supercell, relaxed in a fixed cell", "program": "dft", "known_error": "In 25 pure metals the vacancy's energy was 0.3 eV from the measured one on average and up to 1.1 eV off, and five vacancies other than O's in compounds with a gap were 0.2 to 1.1 eV too low; no alloy or metallic compound was checked, and of magnetic compounds only two oxides, whose O vacancies were 0.3 and 0.9 eV too high."}, "notes": ["Only the neutral defect was calculated, though in a crystal with a gap a charged one may cost less.", "An element's sites are numbered in the order in which the structure lists them.", "The remaining notes are on the crystal's structure and ground state.", "The gap in r²SCAN is typically 20 to 30% too narrow, by our tests."], "values": {"formation_energy_with_its_atom_put_in_its_element_eV": null, "element_as": null, "change_of_net_moment_muB": null}, "structure": {"cell": {"a": 6.477, "c": 18.14}, "sites": [["Ga", "6a", 0.0055, 0.3316, 0], ["Ga", "6a", 0.0183, 0.364, 0.6636], ["S", "6a", 0.0014, 0.3457, 0.872], ["S", "6a", 0.0149, 0.3337, 0.5363], ["S", "6a", 0.0138, 0.6744, 0.7113]], "relaxed_in": "r²SCAN", "starting_structure": "a calculated one from the Materials Cloud three-dimensional crystals database, as copied in the data set Massive Atomic Diversity"}, "ground_state": {"method": "r²SCAN", "program": "dft", "energy_above_hull_meV_per_atom": 0, "magnetic_order": "none"}, "notes_on_the_results": {"notes": ["Its energy isn't settled. Of the 68 atoms over 5.2 Å away, it moves 1 by more than the 0.5 Å that is allowed. The largest such move is S's 0.63 Å, so the supercell may be too small for it, or the crystal unstable. In a supercell of 90 atoms that repeats every 11.2 Å, the calculation gave 3.93 eV for the vacancy on Ga2, against α-Ga (space group Cmce). The cell's net moment changed by 0.96 μB. A lone vacancy's energy in this crystal may be very different, so nothing here counts as a value. A learned potential (PET-OMat) gave DFT its first guess. Eight further starting structures for DFT had a new bond between two of the vacancy's anions. Those gave no clearly lower form."]}, "run_times": {"this_property": ["The learned potential PET-OMat, relaxations of a supercell with a vacancy (89 atoms, 2 defect positions): 59 s on 16 vCPUs (Intel Xeon).", "r²SCAN relaxation in a fixed cell, 25 runs (4 k-points): from 37 s (89 atoms, 7 steps) to 2.7 min (89 atoms, spin-polarised, 8 steps) on 16 vCPUs (AMD EPYC), summing to 36 min.", "r²SCAN single point, 27 runs (89 atoms, spin-polarised): from 50 s (4 k-points) to 4.3 min (18 k-points) on 16 vCPUs (AMD EPYC), summing to 35 min.", "r²SCAN single point, 2 runs (30 atoms): 18 s (12 k-points) and 43 s (54 k-points) on 4 vCPUs (AMD EPYC).", "Together these used 19 vCPU-hours.", "Its runs, timed or not, include those on the perfect crystal, but not any shared ones behind its element's energy."]}}